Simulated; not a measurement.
{"formula": "Zr3NiIr2Al3", "space_group": "P-62m", "property": "Mössbauer parameters", "of": {"nucleus": "193Ir"}, "method": {"name": "r²SCAN", "program": "dft", "known_error": "These runs use's own PAW data, which differ from the ground state's."}, "notes": ["Spin–orbit coupling is left out, which can move the gradients at and beside Ir. In our tests it moved some heavy elements' by next to nothing, and Bi's in Bi₂Se₃ by over half."], "values": {"sites": {"Ir": {"isomer_shift_mm_per_s": 1.93, "quadrupole_splitting_mm_per_s": 6.74, "Vzz_1e21_V_per_m2": 43.7, "asymmetry": 0, "Vzz_axis": "along c"}}}, "structure": {"cell": {"a": 7.117, "c": 3.452}, "sites": [["Zr", "3f", 0.404, 0, 0], ["Ni", "1a", 0, 0, 0], ["Ir", "2d", "1/3", "2/3", 0.5], ["Al", "3g", 0.7535, 0, 0.5]], "relaxed_in": "r²SCAN", "starting_structure": "a calculated one from the Open Quantum Materials Database"}, "ground_state": {"method": "r²SCAN", "program": "dft", "energy_above_hull_meV_per_atom": 12, "magnetic_order": "none"}, "notes_on_the_results": {"notes": ["The parameters are for atoms at rest. Velocities are for the γ ray of 73 keV. The splitting has the sign of eQVzz, for the ground level's tabulated quadrupole moment Q of +751 mb (Stone, IAEA, INDC(NDS)-0833, 2021).", "By Löwdin's projections in the DFT code, Ir's d orbitals hold 8.02 electrons, and dxy + dx²−y² − (dxz + dyz)/2 − dz² is +0.02, with z along the axis of Vzz. These counts move charge from anions to cations, so they compare only between sites with like neighbours, and to about 0.03 electron. A positive imbalance makes Vzz more positive, but uneven p orbitals, which aren't counted, often outweigh it.", "The isomer shift is against Ir metal, from the density at the nucleus by a straight line that is fitted to the measured shifts of 7 sites. So few sites make the known error itself unsure, and five of them are complex ions, which we calculated in salts of our own choice."]}, "run_times": {"this_property": ["r²SCAN single point with electric field gradients (9 atoms, 3,456 k-points): 75 s on 4 vCPUs (Intel Xeon).", "r²SCAN single point with electric field gradients on a coarser k-mesh as a check (9 atoms, 1,458 k-points): 60 s on 4 vCPUs (Intel Xeon).", "r²SCAN single point (9 atoms, 686 k-points): 31 s on 4 vCPUs (AMD EPYC).", "Together these used 11 vCPU-minutes."]}}